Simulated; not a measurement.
{"formula": "CdAlCrS4", "space_group": "P4_122", "property": "altermagnetism and spin splitting", "method": {"name": "r²SCAN", "program": "dft", "known_error": "Its classing of a given order agreed with a second analysis for all 137 antiferromagnets in our tests, so it is as sure as the calculated order and structure."}, "notes": ["The remaining notes are on the crystal's structure and ground state.", "r²SCAN can choose the wrong magnetic order, or give one to a crystal that really has none."], "caution": "The crystal's structure or ground state is in some doubt; see the notes after the results.", "values": {"is_altermagnet": false, "largest_spin_moment_within_a_sphere_μB": 2.78, "best_other_order_less_best_altermagnet_meV_per_magnetic_atom": -19}, "structure": {"cell": {"a": 7.278, "c": 10.28}, "sites": [["Cd", "4c", 0.2522, 0.2522, 0.375], ["Al", "4a", 0, 0.2483, 0], ["Cr", "4b", 0.5, 0.249, 0], ["S", "8d", 0.0277, 0.2495, 0.7645], ["S", "8d", 0.2492, 0.4683, 0.9853]], "relaxed_in": "r²SCAN", "starting_structure": "a calculated one from the Open Quantum Materials Database"}, "ground_state": {"method": "r²SCAN", "program": "dft", "energy_above_hull_meV_per_atom": 6, "magnetic_order": "antiferromagnetic"}, "notes_on_the_results": {"notes": ["In the calculated order, spins are parallel out to 3.64 Å, and opposed in 3/4 of the Cr–Cr pairs at 6.30 Å and in all at 7.28 Å. The real crystal's pattern can be another.", "It isn't an altermagnet, since a translation takes one spin's atoms to the other's, which makes the two spins' bands the same at every k-point. Of the orders that were searched, the best altermagnet lies 19 meV per Cr higher. That compares the best order of each sort on the structure and k-points of the search's rougher runs, and so leaves out what each gains by relaxing.", "The remaining notes are on the crystal's structure and ground state.", "Without a U, the gap in r²SCAN of a compound with moments on an open d shell can be several times too narrow."]}}